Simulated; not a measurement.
{"film": "NbSi2", "face": "NbSi₂(10-12)", "precursor": "NbCp(CO)4", "co_reactants": ["SiH2I2"], "abbreviations": {"CpH": "cyclopentadiene, C5H6", "Cp": "cyclopentadienyl, C5H5"}, "about": "A calculated cycle of thermal atomic layer deposition (ALD), in growth on one face of the film itself, so it says nothing of nucleation on another material. Its values are calculated, and use a measurement only where they say so. The precursor and the process may never have been tried, and volatility wasn't calculated. * marks an adsorbed species, (g) a gas and (s) a solid. Formulas show which atoms are joined, and no multiple bonds.", "caveat": "In rev-vdW-DF2's tests of this slab with Cl, CO and an adatom, a finer k-mesh than the energies' moved an energy of adsorption by up to 0.006 eV (0.5%), a wider cell (where the site was the same) by 0.01 eV (1.0%), and more held layers by 0.03 eV (2.5%), where the percentages are of those energies' mean size.", "series": ["Thermal ALD on NbSi₂(10-12) with SiH2I2, in which the metal's precursor changes", "Thermal ALD on NbSi₂(10-12) from NbCp(CO)4, in which the co-reactant changes", "Thermal ALD from NbCp(CO)4 and SiH2I2, in which the film or its face changes"], "conditions": "NbCp(CO)4 at 10 Pa for 2 s, then SiH2I2 at 100 Pa for 10 s, each followed by 5 s in vacuum.", "method": {"slab": "The slab was cut from the crystal at rev-vdW-DF2's lattice (a = 4.810, c = 6.607 Å), and is 7.6 Å thick, with its lowest 52% of atoms held and Si outermost. In rev-vdW-DF2 it had the lowest surface energy, by only 1 to 3%, of 24 endings of 6 low-index faces that aren't polar, each in its smallest cell, at chemical potentials midway between those of the film's equilibria with its two neighbouring solids.", "dft": "Plane-wave PAW DFT in our DFT code. Each adsorbed fragment and each step was calculated alone on a slab about 11 to 14 Å wide. Learned potentials proposed poses and paths, and rev-vdW-DF2 gave the structures and the adsorbates' harmonic vibrations. r²SCAN+rVV10, optB88-vdW and RPBE are single points on those. optB88-vdW is close kin to rev-vdW-DF2, so their agreement shows little. RPBE has no dispersion, and can leave a molecule unbound on those structures, which acts as a false barrier to its landing, so its kinetics means little for bulky precursors.", "network": "The steps were listed by rule: the loss of each ligand, the scissions of small fragments, chosen transfers of H and of ligands, and the ways to volatile products. A step outside that list may be faster. A metal complex or silane that any of our cycles doses is taken only in the pose in which it lands, even where a step makes it on the face. Some have a form that is lower by 0.2 to about 2 eV, so such a step can be far too slow. A larger ligand breaks down only by the one or two routes that a rough search with the learned potential PET-MAD found easiest, and takes H in one order. That choice matters: for one Ru precursor, adding other cycles' carbon fragments cut the growth 7 to 600 times, and the precursor's own deposition thousands of times.", "rates": "Harmonic transition-state theory, on the adsorbates' own modes less a saddle's lowest, with those under 50 cm⁻¹ raised to that, and ideal gases with their full entropy. There's no tunnelling, and equivalent paths count once. Diffusion and a molecule's landing in its adsorbed state are assumed to have no barrier. An atom joins or leaves a solid, with no barrier, as a bare adatom. On a flat face a lone one usually lies well above the solid, so the last ligand may leave more easily at a real step or island. A metal atom can also do so with one of the face's O, as at a kink, and in a further run with one halogen. Either can give etching, which may or may not be real. Where DFT's layers of a compound film's own elements, or of Al or Zn, gather into islands, atoms also pass straight between those and the solids, which can speed etching as well as growth, though a step's values are a lone adatom's. Other atoms first have to leave theirs.", "simulation": "Our own mean-field rate equations, with 15 sites a nm² and nothing fitted to measurements, ran from the clean face for up to 100 cycles. Residues can go on building up for thousands, so even a growth that isn't marked as still changing may later fall, or stop. By-products never return, one with a metal, Si or B but no C or H leaves no faster than its vapour pressure in that functional allows (where it isn't also a reactant, and the calculated solids and 100 Pa of O2 can make it up; RPBE's is often many powers of ten above the others', and can give false etching), and the face keeps its structure. In a cycle, residues stay on top and block the face, and a solid that their chemical potentials favour is only noted. The precursor was also run by itself, on the steps that all its cycles on this face share, and once more with its metal's carbides, nitrides, oxides and phosphides free to grow and one atomic layer of the film within reach. Any carbon of its own can also become graphite, with no barrier, in a third such run, and in no other. In those three its own O, and its N except on a nitride, are crowded as its other fragments are. No other solid has a surface of its own, so the model can miss the growth of an oxide that ends a real window. The cycles ended sooner only where they repeated exactly, or were very slow to integrate. Any others are marked as still changing if their deposit varied by over 5% plus 0.005 atoms a nm² in the last 30, unless they swing. A swing's mean can depend on the time steps. The metal and each calculated compound of the film's two elements can grow, with no barrier to nucleation or to mixing, though a bare metal atom reaches a compound only through its pure solid, and one atomic layer of the earlier film can react in each cycle, or in the whole of a reactant's run by itself. Many windows rest on that depth. Si or B that nothing takes up stays adsorbed, so its dose limits itself by assumption. Bare foreign adatoms that are under 1e-20 a site name no solid, unless the face also holds islands of them, or bare carbon chains.", "crowding": "A fragment's binding weakens as in DFT's layers of it, or of one with the same two or more atoms other than H, and steeply beyond the densest, which a small cell can make too sharp for a large ligand. Any other, and NH3, is raised by the layer's spreading pressure times its van der Waals footprint, and if it's volatile by at most its binding. Any attraction in DFT's layers is left out, unless single atoms gather into islands. A gas with a calculated vapour pressure counts as volatile above 1e-4 Pa, a sharp switch that can itself start or stop the growth. Only this cycle's own layers lend their curves, so another cycle on this face may crowd the same fragment differently. A molecule that may lie on top of the layer takes almost no room, so one that evaporates slowly can pile up past a layer. A metal complex's saddle is raised as its reactants are, and any other by the mean of its two sides. There are no hydrogen bonds between unlike species, so NH3 and H2O are hindered too much. In 5678 of our rev-vdW-DF2 calculations of a fragment or a saddle in a layer of another, made after this rule was chosen, the mean rise was 0.52 eV, and 0.80 eV by this rule, whose mean error was 0.50 eV (77% of the rises' mean size). 40% of those layers were of O, CO, Cl or F, and 75% on pure metals. A full layer can jam, since a step's products need their whole size in it, which can give a false lack of growth. Growth can be very sensitive to those sizes: making one residue 7% smaller cut one cycle's a hundredfold, and giving fragments that differ only in H their own sizes, in place of one, moved some onsets by over 200 K, in several functionals alike. The model also assumes that H crowds only H, that bare metal atoms crowd only each other, that a co-reactant's own O, N, halogen, Si, B, Al or Zn species crowd only each other (but for O beside a halide or oxide precursor), and that all the rest crowd each other. In DFT's layers those groups do crowd each other. The assumption stands in for a real layer's defects and for reactions on top of it, so the groups' amounts can add up to more than a real face holds. One further run has a single group. Where a layer was calculated in two cells, and its lone fragment binds more strongly in the wider one than in the narrower, that gain is left out, as is any smaller repulsion."}, "checks_against_measurements": ["This model missed our pass mark against published processes (70% of each outcome right, and temperatures within 50 K, better than guessing their median and 75% in order). So did an earlier version, whose cases guided its changes. It ran at its own doses, on flat faces, and is fitted to no case, but wasn't built blind to any. Growth counted, self-limited or not, at any temperature that the paper tried, unless one foreign solid stayed favoured. The figures are rev-vdW-DF2's. Its new cases are too few for a pass. Of 6 processes that grew the metal, it grew it in 3, but all of those are just old cases with one more dose. In 6 that grew an oxide or a nitride, it grew no metal, but nothing else either. For 7 precursors, its temperatures of decomposition were a mean 219 K from the published ones (42% of the absolute temperature; +162 K with its sign), or 120 K (23%; +40 K) if their carbon can become graphite, against 85 K for guessing their median. Many of the published ones are only upper bounds, and one is disputed. On the old cases, which are no test of the changes, it grew the metal in 19 of the 24 that did (RPBE in 4, and rev-vdW-DF2 in 2 if every adsorbate crowds every other), and wrongly in 3 of the 11 that didn't. It was off by 78 K (16%; +58 K) in 18 lowest reported temperatures of growth, against 47 K for guessing, and by 267 K (50%; +255 K) in 8 of decomposition, or 126 K (24%; +37 K) with graphite, against 86 K. Temperatures outside 50 to 650 °C count as those ends, and without graphite 9 of the 15 precursors didn't decompose below 650 °C. Most of the processes that grew the metal burn the ligands of Ru, Rh or Ir, and none confirms the model's growth from a chloride, or of a silicide or an aluminide.", "Against the tabulated enthalpies of 26 whole reactions of 12 precursors (halides, carbonyls and RuO₄), for each molecule of precursor, the mean absolute error was 1.57 eV (47% of the mean size) in rev-vdW-DF2, 1.59 (47%) in r²SCAN+rVV10, 1.94 (57%) in optB88-vdW and 1.76 (52%) in RPBE. Every one was too far uphill in every method, so the methods' spread doesn't show this error. VASP repeated three of them in all but RPBE, and was a further 0.05 to 0.36 eV uphill (2% to 13% of the error). In rev-vdW-DF2, 93 differences between them of over 0.3 eV (5.1 on average) were 15% off, and 95% had the right sign. So rev-vdW-DF2 missed our pass mark (0.5 eV and 15%). For 3 that burn two precursors' ligands, the mean absolute error was 5.53 eV (8.9% of the mean size) in rev-vdW-DF2, 4.46 (7.1%) in r²SCAN+rVV10, 5.67 (9.1%) in optB88-vdW and 4.88 (7.8%) in RPBE. So rev-vdW-DF2 missed our pass mark (the same).", "Against 15 barriers of small molecules on Ru, Rh, Ir and NiAl, derived from measurements (three are those of functionals that match molecular beams, one of them RPBE), the mean absolute error was 0.41 eV (46% of the mean size) in rev-vdW-DF2, 0.50 (55%) in r²SCAN+rVV10, 0.35 (39%) in optB88-vdW and 0.16 (18%) in RPBE. On average rev-vdW-DF2 put the 7 from the gas 0.56 eV (77%) too low, the 5 splittings on the surface 0.29 eV (31%) too low and the 3 recombinations 0.28 eV (22%) too high. In rev-vdW-DF2, 29 differences between them of over 0.2 eV (0.87 on average) were 58% off, and 86% had the right sign. So rev-vdW-DF2 missed our pass mark (0.2 eV and 25%, with differences under 50% off and 85% right in sign). RPBE met it. Trends between faces are barely tested. No measured case had a halogen, a precursor or a large ligand, or was on Mo or a silicide.", "Against 9 binding energies of H, O and small molecules on Ru, Rh and Ir, derived from measurements, the mean absolute error was 0.33 eV (29% of the mean size) in rev-vdW-DF2, 0.49 (43%) in r²SCAN+rVV10, 0.33 (29%) in optB88-vdW and 0.29 (25%) in RPBE. In rev-vdW-DF2, all of them were too strong. RPBE's error is mostly that of NH₃ and two alkanes, which it binds too weakly or not at all. In rev-vdW-DF2, 7 differences between them of over 0.2 eV (0.61 on average) were 25% off, and 100% had the right sign. So rev-vdW-DF2 missed our pass mark (0.2 eV and 25%, with differences under 50% off and 85% right in sign). Trends between faces are barely tested. No measured case had a halogen, a precursor or a large ligand, or was on Mo or a compound."], "this_network": {"fragments": 104, "steps": {"with a saddle": 140, "with no saddle on their lowest proposed path": 4, "with an estimated top": 3}, "layers": 17}, "how_steps_are_given": "Each functional's list is the reaction energy and the barrier (electronic, in eV), and log10 of the rate constant per second at 200, 300 and 400 °C. All are for the bare face, and count from reactants that lie apart, so crowding changes them. A rate is the constant times each reactant's coverage, and a landing's is for one site at its dose's pressure. The bonds and the prefactor are rev-vdW-DF2's, and the prefactor goes with the electronic barrier at 300 °C. The lists of fastest steps rank only scissions, chosen transfers and desorption, and not additions or most other reverse steps, which may be faster.", "cycle": {"simulation": "rev-vdW-DF2's at 400 °C", "outcome": "no growth of NbSi2, with solid SiC favoured", "route": "A closed route for one unit of film, which doesn't run at any useful rate. It's pieced together from the commonest steps in any of that simulation's cycles, with a preference for taking up a co-reactant and for ordinary by-products.", "net": {"reaction": "NbCp(CO)4(g) + 10/3 SiH2I2(g) → NbSi2(s) + 5/3 CH3CCH(g) + 4/3 SiI2(g) + 4 CO(g) + 1/2 H2(g) + 4 HI(g)", "electronic energy, and free energy at 200, 300 and 400 °C with each gas at 1 bar, in eV": {"rev-vdW-DF2": [8.44, 3.11, 2.09, 1.08], "r²SCAN+rVV10": [9.27, 3.94, 2.92, 1.91], "optB88-vdW": [8.78, 3.45, 2.44, 1.43], "RPBE": [7.69, 2.36, 1.34, 0.33]}, "agreement": "The functionals agree on the sign at 300 °C, where they differ by up to 1.58 eV, or 72% of its mean size.", "by_other_methods": {"about": "Enthalpy at 298 K, partly from measurement. The gases and the solid's free atoms are in each method, in Gaussians, with rev-vdW-DF2's vibrations. The atoms condense by their elements' measured enthalpies of sublimation (CRC Handbook, 2000), and a compound forms from its elements in rev-vdW-DF2. It has no spin–orbit coupling, whose lowering of a heavy atom would put deposition further downhill. No rate or simulation uses it. Against the tabulated enthalpies of 12 reductions of gaseous halides and oxides by H₂, the mean absolute error was 0.46 eV (20% of the mean size) in ωB97M-V, 0.55 (23%) in ωB97M(2) and 0.35 (15%) in CCSD(T). So ωB97M-V missed our pass mark (0.5 eV and 15%). On the 26 reactions by which the slabs' methods were checked, the mean absolute error was 0.72 eV (21% of the mean size) in ωB97M-V, 0.85 (25%) in ωB97M(2) and 0.32 (9.4%) in CCSD(T). On the 3 that burn ligands, the mean absolute error was 1.68 eV (2.7% of the mean size) in ωB97M-V, 1.68 (2.7%) in ωB97M(2) and 0.32 (2.1%) in CCSD(T) (on the 1 that gave a value). No scored case had Rh or Ir.", "enthalpy_at_25_°C_eV": {"CCSD(T)": 6.5, "ωB97M-V": 6.24, "ωB97M(2)": 6.96}}}, "doses": [{"dose": "NbCp(CO)4", "sum": "NbCp(CO)4(g) → Nb(cyclo[CCHCHCHCH])* + 4 CO(g) + 1/2 H2(g)", "steps": [{"step": "NbCp(CO)4(g) → NbCp(CO)4*", "rev-vdW-DF2": [-1.59, 0.0, 3.7, 3.6, 3.6], "r²SCAN+rVV10": [-1.74, 0.0, 3.7, 3.6, 3.6], "optB88-vdW": [-1.5, 0.0, 3.7, 3.6, 3.6], "RPBE": [0.58, 0.58, -9.5, -8.3, -7.4]}, {"step": "NbCp(CO)4* → NbCp(CO)3* + CO*", "rev-vdW-DF2": [-1.4, 0.34, 9.6, 10.2, 10.7], "r²SCAN+rVV10": [-1.46, 0.41, 8.8, 9.6, 10.1], "optB88-vdW": [-1.44, 0.34, 9.7, 10.3, 10.7], "RPBE": [-1.5, 0.34, 9.6, 10.2, 10.7], "bonds_at_the_saddle": "Nb–C 2.87 Å", "log10_prefactor": 13.2}, {"step": "NbCp(CO)3* → NbCp(CO)2* + CO*", "rev-vdW-DF2": [-0.62, 0.45, 8.9, 9.7, 10.2], "r²SCAN+rVV10": [-0.75, 0.46, 8.8, 9.6, 10.2], "optB88-vdW": [-0.55, 0.5, 8.3, 9.2, 9.8], "RPBE": [-0.55, 0.32, 10.3, 10.8, 11.2], "bonds_at_the_saddle": "Nb–O 3.18 Å", "log10_prefactor": 13.6}, {"step": "NbCp(CO)2* → NbCp(CO)* + CO*", "rev-vdW-DF2": [-0.51, 0.34, 9.1, 9.8, 10.2], "r²SCAN+rVV10": [-0.44, 0.44, 8.1, 8.9, 9.5], "optB88-vdW": [-0.52, 0.43, 8.1, 9.0, 9.5], "RPBE": [-0.46, 0.51, 7.4, 8.3, 9.0], "bonds_at_the_saddle": "Nb–C 2.37 Å", "log10_prefactor": 12.8}, {"step": "NbCp(CO)* → Nb(Cp)* + CO*", "note": "Its lowest proposed path had no saddle. Any further barrier is the height of a pose on that path over the lowest one.", "rev-vdW-DF2": [-0.18, 0.31, 10.2, 10.8, 11.3], "r²SCAN+rVV10": [-0.2, 0.31, 10.3, 10.9, 11.3], "optB88-vdW": [-0.08, 0.36, 9.7, 10.4, 10.9], "RPBE": [-0.82, 0.0, 13.0, 13.1, 13.1], "log10_prefactor": 13.6}, {"step": "Nb(Cp)* → Nb(cyclo[CCHCHCHCH])* + H*", "rev-vdW-DF2": [0.16, 1.55, -2.4, 0.1, 2.0], "r²SCAN+rVV10": [0.12, 1.67, -3.8, -1.0, 1.0], "optB88-vdW": [0.2, 1.66, -3.7, -0.9, 1.1], "RPBE": [0.36, 1.77, -4.8, -1.8, 0.3], "bonds_at_the_saddle": "C–H 1.71 Å", "log10_prefactor": 13.8}, {"step": "CO* → CO(g)", "times": "4", "rev-vdW-DF2": [1.41, 1.41, 1.3, 3.7, 5.4], "r²SCAN+rVV10": [1.46, 1.46, 0.8, 3.3, 5.1], "optB88-vdW": [1.37, 1.37, 1.7, 4.1, 5.8], "RPBE": [1.02, 1.02, 5.4, 7.2, 8.4], "log10_prefactor": 16.2}, {"step": "2 H* → H2*", "times": "1/2", "note": "Its top is the highest of several saddles.", "rev-vdW-DF2": [0.68, 1.35, -0.7, 1.9, 3.7], "r²SCAN+rVV10": [0.78, 1.51, -2.5, 0.4, 2.5], "optB88-vdW": [0.68, 1.31, -0.3, 2.2, 4.0], "RPBE": [0.61, 0.1, 2.6, 4.3], "bonds_at_the_saddle": "H–H 0.77 Å", "log10_prefactor": 13.7}, {"step": "H2* → H2(g)", "times": "1/2", "rev-vdW-DF2": [0.23, 0.23, 13.0, 13.1, 13.1], "r²SCAN+rVV10": [0.3, 0.3, 12.4, 12.8, 13.1], "optB88-vdW": [0.16, 0.16, 13.0, 13.1, 13.1], "RPBE": [0.02, 0.02, 13.0, 13.1, 13.1], "log10_prefactor": 15.1}]}, {"dose": "SiH2I2", "sum": "Nb(cyclo[CCHCHCHCH])* + 10/3 SiH2I2(g) → NbSi2(s) + 5/3 CH3CCH(g) + 4/3 SiI2(g) + 4 HI(g)", "steps": [{"step": "Nb(cyclo[CCHCHCHCH])* → Nb* + cyclo[CCHCHCHCH]*", "note": "Its top is the highest of several saddles.", "rev-vdW-DF2": [1.46, 2.76, -15.9, -10.8, -7.2], "r²SCAN+rVV10": [1.2, 2.89, -17.2, -11.9, -8.2], "optB88-vdW": [1.45, 2.73, -15.5, -10.5, -7.0], "RPBE": [1.72, 2.91, -17.4, -12.1, -8.3], "bonds_at_the_saddle": "Nb–C 3.70 Å", "log10_prefactor": 13.5}, {"step": "cyclo[CCHCHCHCH]* → cyclo[CCCHCHCH]* + H*", "rev-vdW-DF2": [-0.41, 1.01, 4.5, 6.0, 7.1], "r²SCAN+rVV10": [-0.51, 1.19, 2.6, 4.5, 5.8], "optB88-vdW": [-0.38, 1.08, 3.8, 5.5, 6.6], "RPBE": [-0.28, 1.09, 3.7, 5.3, 6.6], "bonds_at_the_saddle": "C–H 1.56 Å", "log10_prefactor": 15.0}, {"step": "cyclo[CCCHCHCH]* → CHCHCHCC*", "rev-vdW-DF2": [-0.07, 1.82, -4.8, -1.5, 0.8], "r²SCAN+rVV10": [0.08, 2.07, -7.4, -3.7, -1.0], "optB88-vdW": [-0.06, 1.74, -3.9, -0.8, 1.4], "RPBE": [0.18, 1.68, -3.2, -0.2, 1.9], "bonds_at_the_saddle": "C–C 2.32 Å", "log10_prefactor": 14.5}, {"step": "CHCHCHCC* → CHCC* + C2H2*", "rev-vdW-DF2": [0.37, 1.68, -3.7, -0.7, 1.5], "r²SCAN+rVV10": [0.25, 1.77, -4.7, -1.5, 0.8], "optB88-vdW": [0.29, 1.68, -3.8, -0.7, 1.4], "RPBE": [0.23, 1.63, -3.1, -0.2, 1.9], "bonds_at_the_saddle": "C–C 2.24 Å", "log10_prefactor": 14.1}, {"step": "SiH2I2(g) → SiH2I2*", "times": "10/3", "rev-vdW-DF2": [-1.57, 0.0, 4.7, 4.6, 4.6], "r²SCAN+rVV10": [-1.6, 0.0, 4.7, 4.6, 4.6], "optB88-vdW": [-1.5, 0.0, 4.7, 4.6, 4.6], "RPBE": [-0.36, 0.0, 4.0, 3.6, 3.3]}, {"step": "SiH2I2* → SiHI* + H* + I*, with no saddle by assumption", "times": "10/3", "note": "Many starts of SiH2I2* fell apart as they relaxed on the learned potential PET-MAD, so the simulation lets it split and rejoin with no saddle, beside any path that has one. DFT didn't test that.", "reaction_energy_eV": {"rev-vdW-DF2": -1.01, "r²SCAN+rVV10": -1.11, "optB88-vdW": -0.87, "RPBE": -1.03}}, {"step": "C2H2* → 2 CH*", "times": "1/3", "rev-vdW-DF2": [-0.37, 0.76, 5.8, 7.1, 8.1], "r²SCAN+rVV10": [-0.37, 0.94, 3.9, 5.5, 6.7], "optB88-vdW": [-0.4, 0.82, 5.2, 6.7, 7.7], "RPBE": [-0.22, 0.94, 4.0, 5.6, 6.8], "bonds_at_the_saddle": "C–C 1.82 Å", "log10_prefactor": 13.9}, {"step": "C2H2* → CHC* + H*", "times": "2/3", "rev-vdW-DF2": [-0.17, 0.88, 5.1, 6.5, 7.5], "r²SCAN+rVV10": [-0.12, 1.09, 2.9, 4.7, 5.9], "optB88-vdW": [-0.15, 0.97, 4.1, 5.7, 6.8], "RPBE": [0.01, 1.08, 3.0, 4.8, 6.0], "bonds_at_the_saddle": "C–H 1.50 Å", "log10_prefactor": 14.2}, {"step": "SiHI* → SiI* + H*", "times": "10/3", "rev-vdW-DF2": [-0.45, 0.02, 13.0, 13.1, 13.1], "r²SCAN+rVV10": [-0.53, 0.03, 13.0, 13.1, 13.1], "optB88-vdW": [-0.45, 0.04, 13.0, 13.0, 13.1], "RPBE": [-0.45, 0.02, 13.0, 13.1, 13.1], "bonds_at_the_saddle": "Si–H 1.94 Å", "log10_prefactor": 13.3}, {"step": "CHC* → C2* + H*", "times": "2/3", "rev-vdW-DF2": [0.69, 1.63, -2.4, 0.4, 2.3], "r²SCAN+rVV10": [0.72, 1.78, -3.9, -0.9, 1.2], "optB88-vdW": [0.74, 1.67, -2.8, 0.0, 2.0], "RPBE": [0.78, 1.72, -3.3, -0.4, 1.7], "bonds_at_the_saddle": "C–H 1.58 Å", "log10_prefactor": 14.7}, {"step": "SiI* → Si* + I*", "times": "2", "rev-vdW-DF2": [-0.25, 0.42, 7.8, 8.6, 9.2], "r²SCAN+rVV10": [-0.26, 0.51, 6.9, 7.9, 8.5], "optB88-vdW": [-0.29, 0.44, 7.6, 8.5, 9.0], "RPBE": [-0.15, 0.56, 6.4, 7.4, 8.1], "bonds_at_the_saddle": "Si–I 2.62 Å", "log10_prefactor": 12.3}, {"step": "SiI* + I* → SiI2*", "times": "4/3", "rev-vdW-DF2": [0.95, 1.02, 2.0, 3.9, 5.3], "r²SCAN+rVV10": [0.89, 1.15, 0.7, 2.8, 4.3], "optB88-vdW": [0.92, 0.96, 2.7, 4.5, 5.8], "RPBE": [0.94, 0.99, 2.4, 4.2, 5.5], "bonds_at_the_saddle": "I–Si 2.88 Å", "log10_prefactor": 12.9}, {"step": "SiI2* → SiI2(g)", "times": "4/3", "rev-vdW-DF2": [2.43, 2.43, -7.7, -3.4, -0.4], "r²SCAN+rVV10": [2.86, 2.86, -12.3, -7.2, -3.6], "optB88-vdW": [2.29, 2.29, -6.3, -2.2, 0.6], "RPBE": [1.46, 1.46, 2.6, 5.1, 6.8], "log10_prefactor": 17.9}, {"step": "C2* + CH* → CHCC*", "times": "2/3", "rev-vdW-DF2": [-0.43, 0.94, 2.9, 4.6, 5.8], "r²SCAN+rVV10": [-0.39, 1.03, 1.9, 3.8, 5.2], "optB88-vdW": [-0.46, 0.93, 3.0, 4.7, 5.9], "RPBE": [-0.4, 0.99, 2.3, 4.2, 5.5], "bonds_at_the_saddle": "C–C 2.00 Å", "log10_prefactor": 12.9}, {"step": "CHCC* + H* → CH2CC*", "times": "5/3", "rev-vdW-DF2": [0.15, 0.98, 2.0, 3.8, 5.1], "r²SCAN+rVV10": [0.19, 1.12, 0.5, 2.5, 4.0], "optB88-vdW": [0.2, 1.08, 1.0, 3.0, 4.3], "RPBE": [0.13, 0.99, 1.9, 3.7, 5.0], "bonds_at_the_saddle": "C–H 1.66 Å", "log10_prefactor": 12.4}, {"step": "CH2CC* + H* → CH3CC*", "times": "5/3", "rev-vdW-DF2": [-0.23, 0.95, 3.5, 5.3, 6.5], "r²SCAN+rVV10": [-0.21, 1.01, 2.8, 4.7, 6.0], "optB88-vdW": [-0.32, 0.93, 3.7, 5.4, 6.6], "RPBE": [-0.52, 0.84, 4.7, 6.2, 7.3], "bonds_at_the_saddle": "C–H 1.68 Å", "log10_prefactor": 13.6}, {"step": "CH3CC* + H* → CH3CCH*", "times": "5/3", "rev-vdW-DF2": [0.16, 0.0, 2.3, 3.9], "r²SCAN+rVV10": [0.11, 1.43, -1.6, 1.0, 2.8], "optB88-vdW": [0.14, 1.37, -1.0, 1.5, 3.2], "RPBE": [-0.04, 1.33, -0.6, 1.8, 3.5], "bonds_at_the_saddle": "C–H 1.48 Å", "log10_prefactor": 13.5}, {"step": "CH3CCH* → CH3CCH(g)", "times": "5/3", "rev-vdW-DF2": [2.55, 2.55, -8.7, -4.1, -0.9], "r²SCAN+rVV10": [2.81, 2.81, -11.5, -6.5, -2.9], "optB88-vdW": [2.5, 2.5, -8.2, -3.7, -0.6], "RPBE": [1.76, 1.76, -0.3, 2.8, 5.0], "log10_prefactor": 18.3}, {"step": "H* + I* → HI*", "times": "4", "rev-vdW-DF2": [1.76, 1.87, -5.8, -2.4, 0.0], "r²SCAN+rVV10": [1.95, 1.95, -6.8, -3.1, -0.5], "optB88-vdW": [1.74, 1.84, -5.5, -2.2, 0.2], "RPBE": [1.63, 1.8, -5.1, -1.8, 0.5], "bonds_at_the_saddle": "I–H 1.71 Å", "log10_prefactor": 14.0}, {"step": "HI* → HI(g)", "times": "4", "rev-vdW-DF2": [0.38, 0.38, 11.3, 11.9, 12.2], "r²SCAN+rVV10": [0.39, 0.39, 11.2, 11.8, 12.1], "optB88-vdW": [0.38, 0.38, 11.3, 11.9, 12.2], "RPBE": [-0.09, 0.0, 13.0, 13.1, 13.1], "log10_prefactor": 15.2}, {"step": "Nb* → Nb(s)", "reaction_energy_eV": {"rev-vdW-DF2": -0.3, "r²SCAN+rVV10": 0.05, "optB88-vdW": -0.34, "RPBE": -0.16}}, {"step": "1/2 Nb(s) + Si* → 1/2 NbSi2(s)", "times": "2", "reaction_energy_eV": {"rev-vdW-DF2": -0.68, "r²SCAN+rVV10": -0.78, "optB88-vdW": -0.56, "RPBE": -0.66}}]}]}, "competing_reactions": {"fastest_steps_of_each_reactant_and_ligand": {"NbCp(CO)4*": [{"step": "NbCp(CO)4* → NbCp(CO)3* + CO*", "values": "as above"}, {"step": "NbCp(CO)4* → NbCp(CO)4(g)", "rev-vdW-DF2": [1.59, 1.59, 3.0, 5.9, 7.9], "r²SCAN+rVV10": [1.74, 1.74, 1.4, 4.6, 6.8], "optB88-vdW": [1.5, 1.5, 4.0, 6.7, 8.6], "RPBE": [-0.58, 0.0, 13.0, 13.1, 13.1], "log10_prefactor": 19.9}, {"step": "NbCp(CO)4* → Nb(cyclo[CCHCHCHCH])(CO)4* + H*", "note": "Its top isn't a converged saddle, but is held where a learned potential's was.", "rev-vdW-DF2": [-0.29, 0.8, 4.7, 5.9, 6.7], "r²SCAN+rVV10": [-0.35, 0.93, 3.4, 4.8, 5.8], "optB88-vdW": [-0.32, 0.9, 3.6, 5.0, 6.0], "RPBE": [0.15, 1.2, 0.5, 2.4, 3.8], "log10_prefactor": 13.0}], "SiH2I2*": [{"step": "SiH2I2* → SiHI* + H* + I*, with no saddle by assumption", "values": "as above"}, {"step": "SiH2I2* → SiH2I* + I*", "rev-vdW-DF2": [-0.83, 0.02, 12.3, 12.3, 12.3], "r²SCAN+rVV10": [-0.85, 0.0, 12.4, 12.4, 12.4], "optB88-vdW": [-0.69, 0.02, 12.2, 12.3, 12.3], "RPBE": [-0.81, 0.06, 11.8, 11.9, 12.0], "bonds_at_the_saddle": "I–Si 3.02 Å", "log10_prefactor": 12.4}, {"step": "SiH2I2* → SiHI2* + H*", "note": "Its lowest proposed path had no saddle. Any further barrier is the height of a pose on that path over the lowest one. In DFT further bonds parted beyond its top.", "rev-vdW-DF2": [-0.19, 0.44, 8.7, 9.4, 9.9], "r²SCAN+rVV10": [-0.16, 0.48, 8.4, 9.1, 9.7], "optB88-vdW": [-0.18, 0.52, 7.9, 8.7, 9.3], "RPBE": [-0.23, 0.31, 10.1, 10.6, 10.9], "log10_prefactor": 13.3}, {"step": "SiH2I2* → SiH2I2(g)", "rev-vdW-DF2": [1.57, 1.57, 0.8, 3.5, 5.4], "r²SCAN+rVV10": [1.6, 1.6, 0.4, 3.2, 5.1], "optB88-vdW": [1.5, 1.5, 1.5, 4.1, 5.9], "RPBE": [0.36, 0.36, 13.0, 13.1, 13.1], "log10_prefactor": 17.3}], "(Cp)*": [{"step": "(Cp)* → cyclo[CCHCHCHCH]* + H*", "rev-vdW-DF2": [-0.51, 0.97, 4.5, 6.1, 7.2], "r²SCAN+rVV10": [-0.63, 1.01, 4.1, 5.7, 6.9], "optB88-vdW": [-0.46, 0.99, 4.3, 5.9, 7.1], "RPBE": [-0.25, 0.86, 5.7, 7.1, 8.1], "bonds_at_the_saddle": "C–H 1.53 Å", "log10_prefactor": 14.6}, {"step": "(Cp)* → CHCHCHCHCH*", "rev-vdW-DF2": [-0.32, 1.23, 0.1, 2.3, 3.8], "r²SCAN+rVV10": [-0.26, -0.3, 1.9, 3.5], "optB88-vdW": [-0.27, 1.32, -0.9, 1.5, 3.1], "RPBE": [0.07, 1.54, -3.2, -0.4, 1.5], "bonds_at_the_saddle": "C–C 2.03 Å", "log10_prefactor": 13.1}], "CO*": [{"step": "CO* → CO(g)", "values": "as above"}, {"step": "CO* → C* + O*", "rev-vdW-DF2": [-1.03, 1.04, 1.1, 2.9, 4.2], "r²SCAN+rVV10": [-1.07, 1.14, 0.1, 2.1, 3.5], "optB88-vdW": [-1.15, 1.02, 1.3, 3.1, 4.4], "RPBE": [-0.53, 1.43, -3.0, -0.5, 1.3], "bonds_at_the_saddle": "C–O 1.76 Å", "log10_prefactor": 12.1}]}, "the_precursor_alone": {"about": "One dose and purge of the precursor on the clean face at 400 °C, in rev-vdW-DF2's simulation.", "gases_given_off_less_taken_up_per_nm2": {"CO(g)": 10, "NbCp(CO)4(g)": -2.6, "H2(g)": 1.3}, "left_on_each_nm2": {"Nb(cyclo[CCHCHCHCH])*": 2.6, "Si*": 2.0, "O*": 0.053}, "one_of_its_routes": "NbCp(CO)4(g) → Nb(cyclo[CCHCHCHCH])* + 4 CO(g) + 1/2 H2(g)", "steps": [{"step": "NbCp(CO)4(g) → NbCp(CO)4*", "values": "as above"}, {"step": "NbCp(CO)4* → NbCp(CO)3* + CO*", "values": "as above"}, {"step": "NbCp(CO)3* → NbCp(CO)2* + CO*", "values": "as above"}, {"step": "NbCp(CO)2* → NbCp(CO)* + CO*", "values": "as above"}, {"step": "NbCp(CO)* → Nb(Cp)* + CO*", "values": "as above"}, {"step": "Nb(Cp)* → Nb(cyclo[CCHCHCHCH])* + H*", "values": "as above"}, {"step": "CO* → CO(g)", "times": "4", "values": "as above"}, {"step": "2 H* → H2*", "times": "1/2", "values": "as above"}, {"step": "H2* → H2(g)", "times": "1/2", "values": "as above"}]}, "by_thermodynamics": {"about": "Each reactant's most favourable overall reaction by itself or with the film, whatever its rate, among the calculated solids and this network's gases, by rev-vdW-DF2's free energy at 300 °C.", "NbCp(CO)4": {"reaction": "10/3 NbSi2(s) + NbCp(CO)4(g) → 2 SiO2(s) + 13/3 NbC(s) + 14/3 SiC(s) + 5/2 H2(g)", "electronic energy, and free energy at 200, 300 and 400 °C with each gas at 1 bar, in eV": {"rev-vdW-DF2": [-14.26, -14.57, -14.5, -14.44], "r²SCAN+rVV10": [-15.83, -16.14, -16.07, -16.01], "optB88-vdW": [-15.47, -15.78, -15.72, -15.66], "RPBE": [-9.49, -9.8, -9.73, -9.67]}, "agreement": "The functionals agree on the sign at 300 °C, where they differ by up to 6.34 eV, or 45% of its mean size."}, "SiH2I2": {"reaction": "SiH2I2(g) → 1/2 Si(s) + 1/2 SiI4(g) + H2(g)", "electronic energy, and free energy at 200, 300 and 400 °C with each gas at 1 bar, in eV": {"rev-vdW-DF2": [-0.11, -0.29, -0.32, -0.35], "r²SCAN+rVV10": [-0.06, -0.24, -0.27, -0.3], "optB88-vdW": [-0.1, -0.27, -0.3, -0.34], "RPBE": [0.06, -0.11, -0.14, -0.17]}, "agreement": "The functionals agree on the sign at 300 °C, where they differ by up to 0.18 eV, or 70% of its mean size."}}, "decomposition_in_the_gas": {"method": "Single points in Gaussian bases in our DFT code, on PBE0-D3(BJ) structures, for the single steps that a search with the learned potential OrbMol-v2 found likeliest. Saddles have transition-state theory's rates, and bonds that break without one a ceiling, from rejoining at every collision. The rates are for 10 Pa of the vapour in 100 Pa of N2, and are forward ones alone, so less is lost where the products rejoin. Surfaces, chains and routes of several steps aren't counted, and can be far faster. Against 5 measured rates of silanes' and aluminium alkyls' eliminations at high pressure, the rates were off by a mean factor of 18.1 in ωB97M-V, 19.8 in PBE0-D3(BJ) and 86.0 in r²SCAN-D4. As free-energy barriers, in ωB97M-V, 8 differences between them of over 0.2 eV (0.68 on average) were 29% off, and 100% had the right sign. So ωB97M-V missed our pass mark (tenfold, with differences under 50% off and 85% right in sign). No transition metal's rate was checked, nor the slowing at low pressure. These rates aren't in the simulation.", "NbCp(CO)4": {"fastest_at_400_°C": "NbCp(CO)4 → NbCp(CO)3 + CO", "doubts": ["Some of these results are doubtful; see the notes after them."], "log10 of a ceiling on the calculated channels' forward rate per second at 200, 300 and 400 °C": {"ωB97M-V": [1.4, 4.4, 5.9], "PBE0-D3(BJ)": [-3.1, 0.7, 3.5], "r²SCAN-D4": [-4.2, -0.1, 2.7], "ωB97M(2)": [-2.1, 1.6, 4.2], "CCSD(T)": [-1.4, 2.2, 4.6]}, "notes_on_the_results": {"doubts": ["The fastest channel, NbCp(CO)4 → NbCp(CO)3 + CO, needs a change of spin, so its real rate may be lower by many powers of ten.", "ωB97M-V's energy of NbCp(CO)4 → NbCp(CO)3 + CO is 26 kJ/mol below CCSD(T)'s 198 (both electronic), so the main value is unsure."]}}, "SiH2I2": {"fastest_at_400_°C": "SiH2I2 → SiHI + HI", "log10 of the calculated channels' forward rate per second at 200, 300 and 400 °C": {"ωB97M-V": [-13.2, -8.7, -5.7], "PBE0-D3(BJ)": [-14.2, -9.5, -6.2], "r²SCAN-D4": [-14.1, -9.3, -6.1], "ωB97M(2)": [-13.8, -9.3, -6.1], "CCSD(T)": [-13.5, -9.0, -5.8]}}}}, "simulated_growth": {"about": "Simulated every 25 °C. Growth is the metal's atoms a nm² in the last cycle, and counts from 0.15. It's unlimited, as in chemical vapour deposition, if it's over 30 or if a dose of the precursor by itself still deposits over a quarter as much after 200 to 1,900 s of it, on the shared steps, which lack any traps or routes that this cycle's add. That deposit may then still be changing, by tenfold or more. What one reactant deposits otherwise is named at about that share, and etching is a net loss of the metal. Such rates assume an endless supply of gas. Self-limited growth needn't be saturated, since the cycle may clear the residues that stop a reactant by itself. A window is where growth is self-limited, the metal's share of the deposit is within 9 at.% of the film's, the precursor doesn't go on depositing with its residues, and no foreign solid is named. One is named only if it's favoured at the end of every dose (in unlimited growth, of the precursor's), among the elements and the incomplete set of compounds, nearly all binary, that were calculated. The face also has to hold over one atom a nm² of each of its foreign elements, even if only in whole ligands, so a solid may be favoured within a window too. Of several, the one that gains most for each of its atoms is named, though another may be more stable. All four functionals put every checked deposition from a halide, a carbonyl or RuO4 too far uphill, by about half of its enthalpy's mean size, so a lack of growth, or etching, may be false even where they agree.", "doubt": "The precursor's carbon has no sink in the model's main runs, so any that stays shuts the face, and limits the growth by assumption. A lack of deposition by the precursor alone, or a window's upper end, is therefore no sign that it's stable. In the other limit, if its carbon can also become graphite with no barrier, which may be too easy, the precursor alone first goes on depositing at 650 °C in rev-vdW-DF2. Only bare C atoms and chains become graphite, so any other fragments can jam the face, and delay that by over 100 K. Near or below the simulated amounts of Nb(Cp)* and Si*, DFT's layers rebuild the face or react, so their saturation is unsure, and a real face may go on reacting.", "rev-vdW-DF2": {"outcomes": {"50 to 150 °C": "no growth of NbSi2, with solid SiC favoured", "175 °C": "no growth of NbSi2", "200 to 650 °C": "no growth of NbSi2, with solid SiC favoured"}, "°C": [100, 150, 200, 250, 300, 350, 400], "Nb in a cycle": [0, 0, 0, 0, 0, 0, 0], "Si in a cycle": [0, 0, 0, 0, 0, 0, 0], "Nb from the precursor alone, with no sink for its carbon": [0, 0, 0, 0, 0, 0, 0], "Nb from the precursor alone, if its residues can form solids, and its carbon graphite, with no barrier": [0, 0, 0, 0, 0, 0, 0], "still_changing_in_the_last_cycle": "575 to 600 °C", "C left in broken ligands by its first dose": [0, 0.0062, 0.33, 5.2, 12, 13, 13], "at_400_°C_where_the_cycles_give_no_growth": {"left_on_each_nm2": {"Si*": 9.1, "Nb(cyclo[CCHCHCHCH])*": 2.7, "SiI*": 0.59, "O*": 0.053}, "most_limiting_step": "The face is still slowly filling with C, of which the doses remove less than they bring."}}, "r²SCAN+rVV10": {"outcomes": {"50 °C": "no growth of NbSi2, with solid C favoured", "75 to 175 °C": "no growth of NbSi2, with solid SiC favoured", "200 to 225 °C": "no growth of NbSi2", "250 to 650 °C": "no growth of NbSi2, with solid SiC favoured"}, "°C": [100, 150, 200, 250, 300, 350, 400], "Nb in a cycle": [0, 0, 0, 0, 0, 0, 0], "Si in a cycle": [0, 0, 0, 0, 0, 0, 0], "Nb from the precursor alone, with no sink for its carbon": [0, 0, 0, 0, 0, 0, 0], "Nb from the precursor alone, if its residues can form solids, and its carbon graphite, with no barrier": [0, 0, 0, 0, 0, 0, 0], "still_changing_in_the_last_cycle": "600 to 625 °C", "C left in broken ligands by its first dose": [0, 0, 0.016, 0.53, 6.1, 12, 13], "at_400_°C_where_the_cycles_give_no_growth": {"left_on_each_nm2": {"SiI*": 3.9, "Nb(cyclo[CCHCHCHCH])*": 2.6, "Si*": 2.1, "I*": 0.49}, "most_limiting_step": "The face is still slowly filling with C, of which the doses remove less than they bring."}}, "optB88-vdW": {"outcomes": {"50 to 150 °C": "no growth of NbSi2, with solid SiC favoured", "175 °C": "no growth of NbSi2", "200 to 650 °C": "no growth of NbSi2, with solid SiC favoured"}, "°C": [100, 150, 200, 250, 300, 350, 400], "Nb in a cycle": [0, 0, 0, 0, 0, 0, 0], "Si in a cycle": [0, 0, 0, 0, 0, 0, 0], "Nb from the precursor alone, with no sink for its carbon": [0, 0, 0, 0, 0, 0, 0], "Nb from the precursor alone, if its residues can form solids, and its carbon graphite, with no barrier": [0, 0, 0, 0, 0, 0, 0], "still_changing_in_the_last_cycle": "550 to 575 °C", "C left in broken ligands by its first dose": [0, 0, 0.02, 0.65, 7.2, 13, 13], "at_400_°C_where_the_cycles_give_no_growth": {"left_on_each_nm2": {"Si*": 6.1, "Nb(cyclo[CCHCHCHCH])*": 2.7, "SiI*": 0.6, "I*": 0.3}, "most_limiting_step": "The face is still slowly filling with C, of which the doses remove less than they bring."}}, "RPBE": {"outcomes": {"50 to 650 °C": "no growth of NbSi2"}, "°C": [100, 150, 200, 250, 300, 350, 400], "Nb in a cycle": [0, 0, -0.024, -0.013, 0, 0, 0], "Si in a cycle": [0, 0, -0.048, -0.025, 0, 0, 0], "Nb from the precursor alone, with no sink for its carbon": [0, 0, 0, 0, 0, 0, 0], "Nb from the precursor alone, if its residues can form solids, and its carbon graphite, with no barrier": [0, 0, 0, 0, 0, 0, 0], "C left in broken ligands by its first dose": [0, 0, 0, 0, 0, 0, 0], "at_400_°C_where_the_cycles_give_no_growth": {"left_on_each_nm2": {"Si*": 14}}}, "rev-vdW-DF2, if every adsorbate crowds every other": {"50 to 75 °C": "no growth of NbSi2, with solid C favoured", "100 °C": "no growth of NbSi2, with solid SiC favoured", "125 to 175 °C": "no growth of NbSi2, with solid Nb3I8 favoured", "200 to 225 °C": "no growth of NbSi2", "250 to 325 °C": "etching", "350 to 550 °C": "etching; a dose converts or removes nearly all of the main solid within reach, so the amounts may depend on that assumed depth", "575 °C": "etching", "600 °C": "no growth of NbSi2", "625 to 650 °C": "self-limited growth"}, "rev-vdW-DF2, if a metal atom can join or leave the film with one halogen, as at a kink": {"50 to 150 °C": "no growth of NbSi2, with solid SiC favoured", "175 °C": "no growth of NbSi2", "200 to 650 °C": "no growth of NbSi2, with solid SiC favoured"}}, "one_simulated_cycle": {"about": "Cycle 100 of rev-vdW-DF2's simulation at 400 °C, on each nm². Only the largest amounts are given.", "doses": [{"dose": "NbCp(CO)4", "gases_given_off_less_taken_up": {"SiI2(g)": 0.13}, "left_after_its_purge": {"Si*": 9.2, "Nb(cyclo[CCHCHCHCH])*": 2.7, "SiI*": 0.33, "O*": 0.053}, "change_in_solids": {}}, {"dose": "SiH2I2", "gases_given_off_less_taken_up": {"SiH2I2(g)": -8000, "SiI2(g)": 8000, "H2(g)": 8000, "SiH3I(g)": 1.5, "HI(g)": 1.3, "I(g)": 0.12, "SiI4(g)": 0.096}, "left_after_its_purge": {"Si*": 9.1, "Nb(cyclo[CCHCHCHCH])*": 2.7, "SiI*": 0.59, "O*": 0.053}, "change_in_solids": {}}]}, "simulated_window_up_to_400_°C": {"rev-vdW-DF2": "none", "r²SCAN+rVV10": "none", "optB88-vdW": "none", "RPBE": "none", "agreement": "No functional has one.", "rev-vdW-DF2, if every adsorbate crowds every other": "none", "rev-vdW-DF2, if a metal atom can join or leave the film with one halogen, as at a kink": "none"}}